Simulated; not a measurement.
{"formula": "Ca4PdN2", "space_group": "Cmcm", "property": "elastic stiffness", "method": {"name": "r²SCAN, from the stresses under strains of about 1% with the atoms relaxed, at 0 K", "program": "dft", "known_error": "In our tests of r²SCAN on semiconductors and insulators without moments, the bulk modulus was typically 6% from the measured one (167 crystals), and the shear modulus 4%, mostly too high (57)."}, "notes": ["The constants are the independent ones, in Voigt's notation, with x along a and y in the plane of a and b.", "The first three moduli are a polycrystal's, as Hill's means of Reuss's and Voigt's bounds, and they give the sound speeds and the Debye temperature. The hydrostatic bulk modulus is a single crystal's, in the limit of zero pressure. The minimum conductivity is Cahill's estimate of what vibrations alone would carry in the same solid fully disordered, at high temperature, and isn't the crystal's.", "An elastically stable crystal can still have unstable vibrations."], "values": {"bulk_modulus_GPa": 66.1, "shear_modulus_GPa": 34.8, "young_modulus_GPa": 88.7, "poisson_ratio": 0.28, "elastically_stable": true, "elastic_constants_GPa": {"C11": 126, "C12": 37.0, "C13": 37.4, "C22": 108, "C23": 51.9, "C33": 108, "C44": 38.3, "C55": 30.7, "C66": 35.1}, "density_g_per_cm3": 3.58, "hydrostatic_bulk_modulus_GPa": 66.1, "bulk_modulus_bounds_GPa": [66.1, 66.1], "shear_modulus_bounds_GPa": [34.3, 35.2], "universal_anisotropy_index": 0.13, "bulk_over_shear_modulus": 1.9, "young_moduli_along_x_y_z_GPa": [108, 79.8, 79.8], "linear_compressibilities_along_x_y_z_per_TPa": [4.93, 5.14, 5.07], "longitudinal_sound_speed_km_per_s": 5.6, "transverse_sound_speed_km_per_s": 3.12, "mean_sound_speed_km_per_s": 3.47, "debye_temperature_K": 384, "minimum_lattice_thermal_conductivity_W_per_m_K": 0.91}, "structure": {"cell": {"a": 3.675, "b": 12.082, "c": 12.311}, "sites": [["Ca", "4a", 0, 0, 0], ["Ca", "4c", 0, 0.4398, 0.25], ["Ca", "8f", 0, 0.2617, 0.5999], ["Pd", "4c", 0, 0.1223, 0.25], ["N", "8f", 0, 0.3637, 0.0697]], "relaxed_in": "r²SCAN", "starting_structure": "a calculated one from the Alexandria database"}, "ground_state": {"method": "r²SCAN", "program": "dft", "energy_above_hull_meV_per_atom": 66, "magnetic_order": "none"}, "notes_on_the_results": {"notes": ["The remaining notes are on the crystal's structure and ground state.", "At its size, the gap in r²SCAN is typically 20 to 40% too narrow, by our tests, and can be under half the real one."]}, "run_times": {"this_property": ["r²SCAN relaxation in a fixed cell for the elastic constants, 7 runs (14 atoms, 192 k-points): from 20 s to 25 s (both of those: 4 steps) on 16 vCPUs (AMD EPYC), summing to 2.7 min."]}}